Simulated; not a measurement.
{"film": "amorphous SiO₂", "guest": "Zn", "method": "Plane-wave PAW DFT in our DFT code, at Γ, in fixed periodic cells with one added atom of the guest. Many starts were proposed by a learned potential, and r²SCAN found every structure here, with a cutoff of 330 eV, coarse grids and a held total spin. Energies are single points at those structures, with a free spin and the program's search for lower electronic states, in r²SCAN, r²SCAN+rVV10 and PBEsol at 570 eV, and in HSE06 and DD-PBE0 at 510 eV. (The cutoffs are smooth, and the program's warnings quote their upper ends, 10% higher.) Another method may prefer another site, spin or path than r²SCAN's. DD-PBE0 is PBE0 with 1/ε∞ of exact exchange, here 0.47. A full shell with a wide gap was tested for a magnetic state only in r²SCAN. There is no spin–orbit coupling, and no thermal or zero-point term. A cell's highest filled and lowest empty Kohn–Sham levels are given where they lie at the guest, shifted for its images, which can put them outside the gap.", "cells": "The film is modelled by 6 periodic cells, with no surface, which were chosen from 12 for a low energy, a wide gap and few dangling bonds. First the learned potential PET-MAD-S 1.6 quenched them from the melt at a median rate of about 80 K/ps, with springs to keep hot anions from pairing. r²SCAN, in an earlier build of our DFT code, then aged each by keeping whichever of over 100 local disturbances lowered it, and r²SCAN+rVV10 relaxed it to zero stress. This record uses 4 of them.", "check_against_measurements": "We found no measured energy of solution or charge level to check these against. Ten ions' bonds in silica, two silicate glasses and As₂Se₃ were a mean of 3.7% from those in X-ray absorption, and mostly too long, which missed our mark of 3%. The measured ions have compensating charges nearby, which these lack, and six are in a glass of another composition.", "known_errors": "Cells scatter by a median 0.14 eV, and in 10 trials another seed's first search moved the stablest energy by a mean of 0.15 eV (each about 6% of a typical one), and at worst by 0.65 eV. In cells four times as large, 9 energies at charge +1 moved by a mean of 0.02 eV (about 1%), 16 at +2 by 0.10 eV (2%), and 10 at higher charges by 0.25 eV (5%), and at worst by 0.53 eV. About a tenth of charged sites have a potential that is centred away from the guest, and can be further off. VASP's r²SCAN, at the same structures, differed from 21 energies of solution by a mean of 0.04 eV (1.5%). A search twice as hard found a site over 0.1 eV lower for 16 of 81 charges, and ended that much higher for 3. Real films have rarer and deeper sites, and other defects, than a few small cells do, and their density may differ.", "film_alone": {"atoms_in_a_cell": {"O": 72, "Si": 36}, "density_g_per_cm3": 2.24, "r²SCAN_permittivity_at_Γ_as_a_median_of_three_cells": {"static": 3.82, "optical": 2.14}, "gap_at_Γ_eV": {"r²SCAN": 6.39, "r²SCAN+rVV10": 6.27, "PBEsol": 5.66, "HSE06": 7.5, "DD-PBE0": 10.58}}, "definitions": "An energy of solution is that of moving one atom from its own crystal (hcp Zn, relaxed in each semilocal method on a dense mesh), or from the vacuum, to the lowest site found in a cell. Any electrons go to or from the middle of that method's gap. A real contact sets another Fermi level, and each eV higher adds the charge × 1 eV, so a negative energy needn't mean that the metal dissolves. A charge is the whole cell's, and needn't be the guest's oxidation state. Its images are corrected by Kumagai and Oba's scheme. Charges from 0 to +2 were tried. A learned potential relaxed over 100 starts in a cell, in its voids and its bonds, and at each charge r²SCAN relaxed the lowest few and some others. In cell 4 r²SCAN also started from low sites found there for Mg. The guest replaces no atom, so a slow reaction with the film could end lower. A charge has values only if r²SCAN leaves no loose electron, hole or spin in the film in at least half of the cells, though the film's own bonds may take up or give a pair of electrons. A level under 0 or over the gap lies in a band. Two of the film's atoms count as bonded up to 0.33 Å over their covalent radii's sum, unless both are Si, Ge, B or P and they share two or more N, O or C neighbours. A bond is listed as broken or made only if their distance also changes by over 0.5 Å, and a metal's contacts with metals, Si or Ge aren't listed.", "stablest_charge_at_mid-gap": {"r²SCAN": "0", "r²SCAN+rVV10": "0", "PBEsol": "0", "HSE06": "0", "DD-PBE0": "0"}, "its_mean_energy_of_solution_eV": {"from_its_crystal": {"r²SCAN": 1.38, "r²SCAN+rVV10": 1.35, "PBEsol": 1.54}, "from_the_free_atom": {"r²SCAN": -0.09, "r²SCAN+rVV10": -0.33, "PBEsol": -0.04, "HSE06": 0.09, "DD-PBE0": 0.1}}, "mean_charge_levels_over_the_valence_edge_eV": {"r²SCAN": {"+2/+1": 2.43, "+1/0": 2.44}, "r²SCAN+rVV10": {"+2/+1": 2.43, "+1/0": 2.46}, "PBEsol": {"+2/0": 2.13}, "HSE06": {"+2/0": 3.22}, "DD-PBE0": {"+2/0": 5.26}}, "methods_agree_on": {"the_stablest_charge": true, "the_sign_from_its_crystal": true, "the_sign_from_the_free_atom": false}, "by_charge": {"0": {"mean_from_its_crystal_eV": {"r²SCAN": 1.38, "r²SCAN+rVV10": 1.35, "PBEsol": 1.54}, "mean_from_the_free_atom_eV": {"r²SCAN": -0.09, "r²SCAN+rVV10": -0.33, "PBEsol": -0.04, "HSE06": 0.09, "DD-PBE0": 0.1}, "r²SCAN_lowest_sites": {"cell 1": {"from_its_crystal_eV": 1.44, "film's_bonds_changed": "none", "neighbours_Å": "none (the nearest is O at 3.06)", "guest's_Bader_charge_e": 0.09, "cell's_moment_μB": 0, "highest_filled_level": {"over_the_film's_valence_edge_eV": 2.66, "share_on_the_guest": 0.8}, "atoms_within_3.6_Å_of_the_guest_xyz": "O 2.16 2.12 -0.46; O -2.80 -0.52 -1.31; O 2.04 1.62 2.04; O 0.14 -2.71 2.02; O 0.14 -3.54 -0.47"}, "cell 2": {"from_its_crystal_eV": 1.33, "film's_bonds_changed": "none", "neighbours_Å": "none (the nearest is O at 3.56)", "guest's_Bader_charge_e": 0.07, "cell's_moment_μB": 0, "highest_filled_level": {"over_the_film's_valence_edge_eV": 2.2, "share_on_the_guest": 0.86}, "atoms_within_3.6_Å_of_the_guest_xyz": "O -1.36 3.28 -0.29"}, "cell 3": {"from_its_crystal_eV": 1.39, "film's_bonds_changed": "none", "neighbours_Å": "none (the nearest is O at 3.26)", "guest's_Bader_charge_e": 0.09, "cell's_moment_μB": 0, "highest_filled_level": {"over_the_film's_valence_edge_eV": 2.47, "share_on_the_guest": 0.82}, "atoms_within_3.6_Å_of_the_guest_xyz": "O -1.37 1.06 -2.76; O 2.41 2.06 -0.96; O 1.14 -0.47 3.16; O -1.95 -0.14 2.81; O 2.73 -1.73 1.58"}, "cell 4": {"from_its_crystal_eV": 1.37, "film's_bonds_changed": "none", "neighbours_Å": "none (the nearest is O at 3.63)", "guest's_Bader_charge_e": 0.06, "cell's_moment_μB": 0, "highest_filled_level": {"over_the_film's_valence_edge_eV": 2.31, "share_on_the_guest": 0.88}}}}, "+1": {"mean_from_its_crystal_eV": {"r²SCAN": 2.14, "r²SCAN+rVV10": 2.03, "PBEsol": 2.34}, "mean_from_the_free_atom_eV": {"r²SCAN": 0.67, "r²SCAN+rVV10": 0.34, "PBEsol": 0.76, "HSE06": 0.69, "DD-PBE0": 0.14}, "r²SCAN_lowest_sites": {"cell 1": {"from_its_crystal_eV": 2.13, "charge_correction_in_that_eV": 0.41, "film's_bonds_changed": "none", "neighbours_Å": "O 2.12, O 2.21, O 2.29", "guest's_Bader_charge_e": 0.81, "cell's_moment_μB": 1.0, "guest's_Hirshfeld_moment_μB": 0.7, "highest_filled_level": {"over_the_film's_valence_edge_eV": 1.5, "share_on_the_guest": 0.69}, "lowest_empty_level": {"over_the_film's_valence_edge_eV": 3.26, "share_on_the_guest": 0.64}, "atoms_within_3.6_Å_of_the_guest_xyz": "O 0.94 -1.90 -0.02; O 1.60 0.92 1.20; O 1.36 -0.29 -1.82; Si 1.73 -1.87 -1.49; O -0.67 2.33 1.81; Si 0.93 2.37 1.69; Si 0.45 -3.00 1.13; Si 1.37 0.96 -2.90; O 0.12 -2.25 2.51; O -0.17 1.42 -3.07; Si 3.27 0.96 0.95; O 1.24 3.31 0.41"}, "cell 2": {"from_its_crystal_eV": 2.22, "charge_correction_in_that_eV": 0.42, "film's_bonds_changed": "none", "neighbours_Å": "O 2.12, O 2.20", "guest's_Bader_charge_e": 0.81, "cell's_moment_μB": 1.0, "guest's_Hirshfeld_moment_μB": 0.72, "highest_filled_level": {"over_the_film's_valence_edge_eV": 1.21, "share_on_the_guest": 0.72}, "lowest_empty_level": {"over_the_film's_valence_edge_eV": 2.98, "share_on_the_guest": 0.67}, "atoms_within_3.6_Å_of_the_guest_xyz": "O -1.48 0.87 1.25; O -0.47 0.92 -1.95; O -2.27 -0.76 -1.19; O 0.57 2.30 1.34; Si -0.78 2.09 2.16; Si -1.86 0.15 -2.48; O 1.23 2.73 -1.03; Si 0.17 2.44 -2.20; Si -2.98 0.29 1.64; O -2.99 -1.25 1.20; Si -2.86 -1.96 -0.25; O 2.34 -1.95 -1.72; Si 1.63 3.17 0.48"}, "cell 3": {"from_its_crystal_eV": 2.11, "charge_correction_in_that_eV": 0.43, "film's_bonds_changed": "none", "neighbours_Å": "O 2.14, O 2.21", "guest's_Bader_charge_e": 0.82, "cell's_moment_μB": 1.0, "guest's_Hirshfeld_moment_μB": 0.68, "highest_filled_level": {"over_the_film's_valence_edge_eV": 1.52, "share_on_the_guest": 0.67}, "lowest_empty_level": {"over_the_film's_valence_edge_eV": 3.13, "share_on_the_guest": 0.63}, "atoms_within_3.6_Å_of_the_guest_xyz": "O -1.89 -0.68 0.72; O -0.68 1.06 -1.82; O 0.66 2.42 0.72; O 1.89 0.65 2.09; Si 0.61 1.85 -2.51; Si -3.05 -1.16 -0.41; O 1.90 0.88 -2.54; Si -2.23 -0.52 2.38; O -2.78 -0.36 -1.75; Si 1.96 2.19 1.68; O -1.01 0.08 3.25; Si -2.03 0.63 -2.73"}, "cell 4": {"from_its_crystal_eV": 2.1, "charge_correction_in_that_eV": 0.41, "film's_bonds_changed": "none", "neighbours_Å": "O 2.12, O 2.20, O 2.48", "guest's_Bader_charge_e": 0.83, "cell's_moment_μB": 1.0, "guest's_Hirshfeld_moment_μB": 0.65, "highest_filled_level": {"over_the_film's_valence_edge_eV": 1.8, "share_on_the_guest": 0.64}, "lowest_empty_level": {"over_the_film's_valence_edge_eV": 3.39, "share_on_the_guest": 0.59}, "atoms_within_3.6_Å_of_the_guest_xyz": "O -0.21 -0.92 1.90; O -1.63 -0.93 -1.16; O -0.95 1.89 1.29; O -0.85 1.15 -2.45; Si 0.41 2.42 2.01; Si -1.99 -0.02 -2.50; O 1.54 2.69 0.91; O -3.08 1.14 0.16; O 0.97 1.17 2.92; Si -0.87 -2.44 2.07; O -1.89 -2.63 0.86; Si 0.33 -0.23 3.33; Si -2.31 -2.36 -0.66; O 1.82 1.54 -2.42; O 3.47 0.13 0.04; O 2.57 -2.07 1.11; Si 0.38 2.20 -2.71"}}}, "+2": {"mean_from_its_crystal_eV": {"r²SCAN": 2.91, "r²SCAN+rVV10": 2.73, "PBEsol": 2.94}, "mean_from_the_free_atom_eV": {"r²SCAN": 1.43, "r²SCAN+rVV10": 1.04, "PBEsol": 1.35, "HSE06": 1.14, "DD-PBE0": 0.15}, "r²SCAN_lowest_sites": {"cell 1": {"from_its_crystal_eV": 3.18, "charge_correction_in_that_eV": 1.67, "film's_bonds_changed": "none", "neighbours_Å": "O 1.96, O 2.09, O 2.10, O 2.10, O 2.16", "guest's_Bader_charge_e": 1.41, "cell's_moment_μB": 0, "lowest_empty_level": {"over_the_film's_valence_edge_eV": 3.35, "share_on_the_guest": 0.38}, "atoms_within_3.6_Å_of_the_guest_xyz": "O -1.39 -1.02 0.93; O 1.96 -0.16 -0.69; O -0.76 -0.13 -1.95; O -1.43 1.52 -0.28; O 1.14 1.70 0.70; Si 2.20 1.50 -0.54; Si -1.63 1.27 -1.89; Si -0.68 -2.37 1.68; O 0.18 -3.06 0.51; Si 0.59 2.27 2.17; Si -0.47 -1.54 -2.78; Si -2.99 -0.45 1.12; O 0.55 0.93 3.04; Si 2.38 -1.56 -1.55; O 0.29 -1.71 2.76; O 1.09 -1.85 -2.48; Si -2.14 2.28 1.01; O 1.62 2.17 -1.88; O -0.92 2.80 1.90; O -2.90 1.04 1.72"}, "cell 2": {"from_its_crystal_eV": 2.87, "charge_correction_in_that_eV": 1.63, "film's_bonds_changed": "none", "neighbours_Å": "O 1.96, O 2.02, O 2.06, O 2.07, O 2.41", "guest's_Bader_charge_e": 1.44, "cell's_moment_μB": 0, "lowest_empty_level": {"over_the_film's_valence_edge_eV": 3.65, "share_on_the_guest": 0.31}, "atoms_within_3.6_Å_of_the_guest_xyz": "O -0.21 -0.77 -1.79; O -1.30 1.50 -0.36; O -0.08 -1.36 1.55; O 1.94 -0.54 0.51; O -0.33 1.48 1.87; Si 1.48 -1.10 2.00; O 1.50 1.16 -2.05; Si -1.72 2.01 1.18; Si 0.31 0.44 -2.87; O -2.57 -1.35 1.07; Si -1.53 -1.78 2.24; Si -0.84 -2.26 -2.23; Si -1.87 2.11 -1.83; O -0.44 -3.21 -1.02; O -1.05 1.30 -2.97; Si 3.20 -1.18 -0.39; O 1.55 0.07 3.07; Si 0.68 1.44 3.18"}, "cell 3": {"from_its_crystal_eV": 2.8, "charge_correction_in_that_eV": 1.62, "film's_bonds_changed": "none", "neighbours_Å": "O 1.96, O 2.02, O 2.02, O 2.05", "guest's_Bader_charge_e": 1.4, "cell's_moment_μB": 0, "lowest_empty_level": {"over_the_film's_valence_edge_eV": 3.45, "share_on_the_guest": 0.32}, "atoms_within_3.6_Å_of_the_guest_xyz": "O -0.83 1.63 0.68; O 0.60 -1.35 1.38; O -1.10 -0.99 -1.38; O 1.81 0.79 -0.56; O 1.32 -1.13 -2.23; Si 2.50 -0.54 -1.31; O -2.94 0.56 -0.50; Si -2.55 1.49 0.76; Si -0.19 -1.37 -2.75; Si 1.71 -2.47 0.75; Si 0.18 2.75 1.50; Si -2.80 -0.90 -1.24; O 2.78 -1.57 -0.07; Si -0.52 -1.75 2.62; O -1.81 -2.18 1.78; Si 2.19 2.44 -0.69; O 1.46 3.06 0.58; O 0.90 -3.33 -0.34; O -2.69 0.69 2.12; O -0.71 2.05 -2.86"}, "cell 4": {"from_its_crystal_eV": 2.79, "charge_correction_in_that_eV": 1.64, "film's_bonds_changed": "none", "neighbours_Å": "O 1.94, O 1.97, O 2.00, O 2.12", "guest's_Bader_charge_e": 1.43, "cell's_moment_μB": 0, "lowest_empty_level": {"over_the_film's_valence_edge_eV": 3.29, "share_on_the_guest": 0.39}, "atoms_within_3.6_Å_of_the_guest_xyz": "O -0.46 -1.08 -1.54; O 0.90 -1.01 1.43; O 0.21 1.80 0.86; O -1.83 1.06 -0.23; Si -1.39 2.31 0.76; O -0.75 -2.74 0.43; O 0.42 0.97 -2.73; Si -0.74 -0.15 -2.93; Si -1.15 -2.57 -1.11; Si 0.29 -2.59 1.64; Si 1.63 2.30 1.58; Si 1.52 -0.37 2.89; O 2.15 1.03 2.44; Si -2.94 1.19 -1.48; O -2.21 0.48 -2.73"}}}}, "doubts": ["Some of these results are doubtful; see the notes after them."], "notes_on_the_results": {"doubts": ["No lower charge than the stablest was tried."]}, "run_times": ["the guest's starting places, by geometry alone, 4 runs: 7 to 8 s each on 4 vCPUs (AMD EPYC).", "relaxations with a learned potential, and not DFT, 24 runs (109 atoms): 5 to 23 s each on one shared H100.", "relaxations at each charge, in r²SCAN at the searches' cutoff, in our DFT code, 4 runs (109 atoms): 929 to 1,270 s each on 8 vCPUs (AMD EPYC).", "single points in r²SCAN, then r²SCAN+rVV10, then PBEsol, with the search for lower states, in our DFT code, 16 runs (108 to 109 atoms): 39 to 209 s each on 8 vCPUs (AMD EPYC).", "single points in HSE06, then DD-PBE0, with the search for lower states, in our DFT code, 16 runs (108 to 109 atoms): 13 to 25 s each on one H200.", "relaxations of the film with the guest taken out, in r²SCAN at the searches' cutoff, in our DFT code, 4 runs (108 atoms): 74 to 112 s each on 4 vCPUs (AMD EPYC).", "relaxations at each charge, in r²SCAN at the searches' cutoff, in our DFT code, 3 runs (109 atoms): 28 to 74 s each on 4 vCPUs (AMD EPYC 9755).", "the free atom in r²SCAN, in our DFT code (1 atoms): 19 s on 8 vCPUs (AMD EPYC).", "the free atom in r²SCAN+rVV10, in our DFT code (1 atoms): 18 s on 8 vCPUs (AMD EPYC).", "the free atom in PBEsol, in our DFT code (1 atoms): 8 s on 8 vCPUs (AMD EPYC).", "the free atom in HSE06, in our DFT code (1 atoms): 29 s on 8 vCPUs (AMD EPYC).", "the free atom in DD-PBE0, in our DFT code (1 atoms): 34 s on 8 vCPUs (AMD EPYC).", "the guest's own crystal, relaxed in r²SCAN, in our DFT code (2 atoms): 11 s on 8 vCPUs (AMD EPYC).", "the guest's own crystal, relaxed in r²SCAN+rVV10, in our DFT code (2 atoms): 12 s on 8 vCPUs (AMD EPYC).", "the guest's own crystal, relaxed in PBEsol, in our DFT code (2 atoms): 8 s on 8 vCPUs (AMD EPYC)."]}